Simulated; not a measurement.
{"material": "amorphous Zn₄₆In₂₆Si₁₅Mg₁₃ oxide", "nominal_atomic_percent": {"In": 11.4, "Mg": 5.7, "O": 56.14, "Si": 6.58, "Zn": 20.18}, "how_its_cells_were_made": "The learned potential PET-MAD-S 1.6 cooled 6 melts of about 102 atoms (starting temperature 3000 to 3300 K) at 65 to 72 K/ps, with its pressure corrected to DFT's, to 45% of their starting temperature, and then to 300 K in a few ps. VASP, in r²SCAN+rVV10 without spin, then relaxed each glass's atoms and volume at 0 K. Springs kept the hot anions from pairing. So fast a quench leaves more disorder than a real glass has, and the composition may really crystallise or unmix.", "cells": 6, "density": {"method": "The volume that VASP's r²SCAN+rVV10 gave after the learned potential's quench.", "known_error": "It was 4% from the measured density (root mean square) in 45 oxide glasses and dense films.", "g_per_cm3": 5.18}, "thermal_conductivity": {"method": "Calculated by the harmonic theory of Allen and Feldman, in r²SCAN+rVV10 without spin, by our plane-wave PAW DFT code. That relaxed each cell's atoms again at its volume, to 0.003 eV/Å, and found its force constants by perturbation theory, at 500 eV and Γ. They were interpolated to 4×4×4 wavevectors, with the long-ranged forces of the Born charges. A mode's diffusivity sums its couplings to the others by the heat flux, and we gave that sum's delta function a Gaussian's standard deviation of 1 to 1.1 meV, which is four spacings of the lower half of the modes. The modes have Bose–Einstein statistics, and the structure is frozen at every temperature. Anharmonicity, the long free paths of sound waves, any electrons' heat and a film's interfaces are left out.", "known_error": "It usually reads low, and it failed its check on films. For about 55 bulk oxide glasses at room temperature, it gave a median 0.8 of the measured value, and 0.65 to 1.1 for eight in ten. About a quarter of those were measured as diffusivities, which we multiplied by our own heat capacities. For 19 oxide and nitride films the median was 0.8 too, but that range was 0.5 to 1.6, and it predicted the changes between one laboratory's films no better than assuming none. In–Zn and In–Ga–Zn oxides read 0.45 to 0.75, and no oxide of Hf or Zr could be checked. Other temperatures are nearly unchecked, and the cold values can be much lower still, as Si₃N₄'s was at 100 K.", "numerical_tests": "In tests on three to fourteen oxide cells each, other k-points, a higher cutoff or HSE06 moved the value at 300 K by under 2%. Twice the atoms moved Al₂O₃'s by 2%, and SiO₂'s by −1 ± 8%. VASP's force constants, with our own sum, agreed within 3% in two cells.", "at_300_k_w_per_m_k": 0.746, "its_standard_error_over_the_cells": 0.006, "by_cell_at_300_k_w_per_m_k": {"1": 0.765, "2": 0.737, "3": 0.745, "4": 0.729, "5": 0.739, "6": 0.761}, "thermal_diffusivity_at_300_k_mm2_per_s": 0.295, "by_temperature_w_per_m_k": {"100 K": 0.428, "150 K": 0.559, "200 K": 0.646, "250 K": 0.705, "300 K": 0.746, "400 K": 0.795, "500 K": 0.823, "600 K": 0.839}}, "minimum_thermal_conductivity": {"method": "Cahill and Pohl's formula, for comparison, with the speeds of sound from Voigt's averages of VASP's r²SCAN+rVV10 elastic constants. For those a learned potential proposed how the ions follow a strain.", "known_error": "For about 75 oxides and nitrides, the value at 300 K was a median 1.0 times the measured one, and 0.7 to 1.6 for eight in ten. Such cells' Young's moduli average about a fifth under the measured ones, so the speeds are probably a tenth low.", "longitudinal_and_transverse_speeds_km_per_s": [5.46, 2.72], "at_300_k_w_per_m_k": 0.99, "at_high_temperature_w_per_m_k": 1.1}, "thermodynamics": {"method": "Our harmonic sums over the same r²SCAN+rVV10 modes of our DFT code, at constant volume.", "known_error": "They weren't checked against measurements. They leave out anharmonicity, expansion, the glass transition and the configurational entropy.", "heat_capacity_j_per_g_k": {"100 K": 0.217, "150 K": 0.316, "200 K": 0.391, "250 K": 0.447, "300 K": 0.489, "400 K": 0.543, "500 K": 0.575, "600 K": 0.594}, "vibrational_entropy_at_300_k_j_per_k_and_mole_of_atoms": 20.8, "zero_point_energy_mev_per_atom": 68.5}, "vibrations": {"method": "Our sums over the same harmonic r²SCAN+rVV10 modes and Allen–Feldman diffusivities of our DFT code, with the cells pooled. A participation ratio is 1 where all atoms share a mode's energy equally.", "known_error": "They weren't checked against measurements. In four cells of various glasses, VASP's wavenumbers agreed within about 5 cm⁻¹ (root mean square). So small a cell describes the lowest band poorly, and overstates a localised mode's participation ratio.", "columns": ["per cent of the modes", "their mean diffusivity in mm²/s", "per cent of the conductivity at 300 K", "their mean participation ratio at Γ", "per cent of the infrared intensity at Γ, by the Born charges of every cell"], "by_wavenumber_per_cm": {"0 to 100": [10.8, 0.513, 24.8, 0.25, 1.4], "100 to 200": [20.8, 0.371, 33.3, 0.34, 5.0], "200 to 300": [14.7, 0.259, 15.4, 0.37, 10.0], "300 to 400": [12.8, 0.204, 9.3, 0.29, 16.2], "400 to 500": [13.3, 0.218, 9.0, 0.27, 21.5], "500 to 600": [12.1, 0.195, 6.2, 0.24, 14.2], "600 to 700": [6.5, 0.102, 1.5, 0.11, 5.4], "700 to 800": [0.7, 0.022, 0.0, 0.05, 0.9], "800 to 900": [3.5, 0.046, 0.2, 0.06, 8.2], "900 to 1000": [3.5, 0.098, 0.3, 0.08, 13.4], "1000 to 1100": [1.1, 0.092, 0.1, 0.04, 3.3], "1100 to 1200": [0.1, 0.025, 0.0, 0.02, 0.5]}}, "dielectric_response": {"method": "Perturbation theory in r²SCAN+rVV10 by our DFT code, on a shifted 2×2×2 mesh, with the ions' part from the harmonic modes at Γ. One soft mode can dominate that part in a cell, so these are medians over every cell.", "known_error": "These weren't themselves checked against measurements. In 356 oxide cells both constants were a median 2% above those of a method in VASP, whose static constant erred by about 25% against measured oxides. That one was 1.6 to 1.8 times too high for five of nine films with much La or Zr, and only 0.4 to 0.6 of the four highest measured constants, those of Nb₂O₅, SrTa₂O₆, LaLuO₃ and a bismuth borate.", "electronic_dielectric_constant": 3.72, "static_dielectric_constant": 13.0, "mean_born_charges_e": {"In": 3.12, "Mg": 2.06, "O": -1.97, "Si": 3.19, "Zn": 2.07}}, "run_times": ["r²SCAN+rVV10 relaxation, perturbation theory with a field and Allen–Feldman sums in our DFT code, 6 runs (96 to 105 atoms): 504 to 792 s each on 16 vCPUs (AMD EPYC)."]}